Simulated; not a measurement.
{"formula": "MgVRuIr", "space_group": "F-43m", "property": "Bader charges", "method": {"name": "r²SCAN, with Bader's analysis of the density", "program": "our DFT code", "known_error": "In our tests on over 100 crystals, our DFT code's and VASP's mean charges of an element differed by 0.01 e in the median, and by about 0.3 e at most, in perchlorates, where our DFT code's match a calculation with all the electrons."}, "notes": ["A Bader charge is not an oxidation state: in a salt it's usually smaller, and in an alloy it also counts how the atoms share the space.", "Our own script averages the atoms' charges, and gives any maximum of the density on a bond between two like atoms of a non-metal or metalloid to those atoms.", "Electrons between the atoms, as in an electride, count as an atom's unless the density has a maximum there.", "The values leave out spin–orbit coupling."], "structure": {"cell": {"a": 6.048}, "sites": [["Mg", "4a", 0, 0, 0], ["V", "4b", 0.5, 0.5, 0.5], ["Ru", "4c", 0.25, 0.25, 0.25], ["Ir", "4d", 0.75, 0.75, 0.75]], "relaxed_in": "r²SCAN", "starting_structure": "a calculated one from the Open Quantum Materials Database"}, "values": {"mean_charges_e": {"Mg": 1.6, "V": 1.26, "Ru": -1.0, "Ir": -1.86}, "mean_basin_volumes_Å3": {"Mg": 4.5, "V": 9.2, "Ru": 18.9, "Ir": 22.6}}, "ground_state": {"method": "r²SCAN", "program": "our DFT code", "energy_above_hull_meV_per_atom": 0, "magnetic_order": "none"}, "run_times": {"this_property": ["Our DFT code, r²SCAN single point with Bader charges (4 atoms, 16×16×16 k-mesh): 16 s on 4 vCPUs (AMD EPYC)."]}}